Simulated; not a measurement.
{"formula": "NiV2S4", "space_group": "Fd-3m", "property": "orbital make-up of the electronic states", "method": {"name": "r²SCAN, with Löwdin's projections of the states", "program": "our DFT code", "known_error": "In our tests on 61 crystals, our DFT code and VASP agreed within 0.05 eV on a centre and 1 point on a share nine times in ten, but another choice of orbitals often changes a share by 10 to 60% of itself, and typically moves a centre by 0.1 eV, or by 0.3 for an early metal's d and 0.7 for a metal's p."}, "notes": ["Our DFT code projects the states on free atoms' orbitals, made orthogonal by Löwdin's method, and our own script averages over energy, so counts and shares are approximate.", "A shell's centre is the mean energy of the middle 80% of its filled states, over all its element's atoms, and its marks are the means around their 10% and 90% points. Its count includes its share of the bonds, so a formally empty shell has one too.", "Energies are from the Fermi level, and states are counted down to −12 eV, or −17 for V 3d and S 3p. A shell may have gaps between its marks, so its centre is a mean and needn't be a level. Weight in a distant band can pull a mark far out, and the centre too.", "Densities of states are of both spins, and are converged to about 5%, except beside narrow peaks and in dips. Those at the Fermi level are averaged over about 0.1 eV, so beside a steep edge they take in its tail.", "The rest of the states lies in shells that aren't named, such as most elements' outer s, or in no orbital, as between the atoms. Most metals' empty p shells aren't projected on, so their neighbours' counts and shares take in part of that weight.", "The remaining notes are on the crystal's structure and ground state.", "Without a U, r²SCAN can turn an insulating sulfide or selenide with moments into a metal, as r²SCAN did GaV₄S₈ in our tests, though most such metals had no gap in HSE06 either.", "r²SCAN can give a metal moments that are too large, or that the real one lacks, and can choose the wrong order."], "caution": "The crystal's structure or ground state is in some doubt; see the notes after the results.", "structure": {"origin_choice": 2, "cell": {"a": 9.775}, "sites": [["Ni", "8a", 0.125, 0.125, 0.125], ["V", "16d", 0.5, 0.5, 0.5], ["S", "32e", 0.254, 0.254, 0.254]], "relaxed_in": "r²SCAN", "starting_structure": "a calculated one from the Alexandria database"}, "values": {"filled_shells": {"Ni 3d": {"electrons_per_atom": 8.6, "centre_eV": -2.08, "lower_mark_eV": -4.5, "upper_mark_eV": -0.6}, "V 3d": {"electrons_per_atom": 3.7, "centre_eV": -2.32, "lower_mark_eV": -6.2, "upper_mark_eV": -0.3}, "S 3p": {"electrons_per_atom": 4.7, "centre_eV": -3.96, "lower_mark_eV": -5.8, "upper_mark_eV": -1.6}}, "states_at_the_fermi_level_per_eV_per_atom": 0.8, "mean_states_per_eV_per_atom_in_ranges_from_the_fermi_level": {"−1.5 to 0 eV": 0.89, "−0.3 to 0 eV": 0.68, "0 to 0.3 eV": 0.8, "0 to 1.5 eV": 0.51}, "shares_at_the_fermi_level_percent": {"V 3d": 69, "Ni 3d": 15, "S 3p": 12, "the rest": 4}, "states_at_the_fermi_level_per_eV_per_atom_of_its_element": {"Ni 3d": 0.83, "V 3d": 1.94, "S 3p": 0.17}}, "ground_state": {"method": "r²SCAN", "program": "our DFT code", "energy_above_hull_meV_per_atom": 35, "magnetic_order": "ferrimagnetic"}, "notes_on_the_results": {"notes": ["Within 1.5 eV of the Fermi level the density of states, per eV and atom and averaged over about 0.1 eV, is highest (1.56) at −1.35 eV. It stays above half of that from −1.63 to −0.98 eV, which reaches beyond those 1.5 eV. Within 1.5 eV of the Fermi level it is lowest (0.31) at +1.40 eV.", "The remaining notes are on the crystal's structure and ground state.", "Another structure of this formula, one from the Materials Project in space group C2/m, lies 26 meV per atom below the crystal."]}, "run_times": {"this_property": ["Our DFT code, r²SCAN single point with density of states (14 atoms, 7×7×7 k-mesh, 12×12×12 k-mesh for the density of states, spin-polarised): 28 s on 16 vCPUs (AMD EPYC)."]}}